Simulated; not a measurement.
{"formula": "Rb2Hg3Br8", "space_group": "C2/m", "property": "spin–orbit splittings at the band edges", "method": {"name": "r²SCAN with spin–orbit coupling", "program": "dft", "known_error": "In our tests on 11 semiconductors with no atom heavier than tellurium, r²SCAN's split-off energies were typically 5% under the measured ones (in Carrier and Wei, arXiv:cond-mat/0403409), while its gaps are usually too narrow, and its spin splittings have had only one test against measurement (Sakano et al., arXiv:1205.3005)."}, "notes": ["The bands, and so the gap, were made self-consistent with spin–orbit coupling, with no atom moved.", "The crystal has an inversion, which with time reversal keeps every level twofold, so no band's spins are split.", "Coordinates of k are in the reciprocal axes of the conventional cell.", "The remaining notes are on the crystal's structure and ground state.", "The gap of a halide in r²SCAN+rVV10 is typically 25 to 35% too narrow, by our tests."], "caution": "The crystal's structure or ground state is in some doubt; see the notes after the results.", "structure": {"cell": {"a": 15.459, "b": 10.814, "c": 5.91, "beta": 107.62}, "sites": [["Rb", "4i", 0.2684, 0, 1.0068], ["Hg", "2a", 0, 0, 0], ["Hg", "4h", 0, 0.3106, 0.5], ["Br", "4i", 0.1213, 0, 0.3845], ["Br", "4i", 0.3949, 0, 0.6124], ["Br", "8j", 0.1077, 0.2339, 0.8902]], "relaxed_in": "r²SCAN+rVV10", "starting_structure": "a calculated one from the Open Quantum Materials Database"}, "values": {"r²SCAN_gap_without_the_coupling_eV": 2.77, "r²SCAN_gap_with_the_coupling_eV": 2.75, "valence_top_at": "zone-boundary point k = (0, 0, 0.5)", "conduction_bottom_at": "Γ", "valence_spin_splitting_meV": 0, "valence_spin_splitting_coefficient_α_eV_Å": 0, "conduction_spin_splitting_meV": 0, "conduction_spin_splitting_coefficient_α_eV_Å": 0}, "ground_state": {"method": "r²SCAN+rVV10", "program": "dft", "energy_above_hull_meV_per_atom": 41, "magnetic_order": "none"}, "notes_on_the_results": {"notes": ["Without the coupling, neither edge is a threefold level that lies clear of the other bands, so no split-off energy is given.", "The remaining notes are on the crystal's structure and ground state.", "The crystal's relaxation moved far from the starting structure."]}, "run_times": {"this_property": ["r²SCAN single point, 2 runs (13 atoms): 12 s (24 k-points) and 25 s (80 k-points) on 4 vCPUs (Intel Xeon 6975P-C).", "r²SCAN single point with band energies, 2 runs (13 atoms, 24 k-points): 19 s (bands at 20 k-points) and 51 s (bands at 77 k-points) on 4 vCPUs (Intel Xeon).", "r²SCAN+SOC single point with band energies (13 atoms, 24 k-points, with a search for the band edges over many further k-points): 16 s on 16 vCPUs (AMD EPYC).", "Together these used 11 vCPU-minutes."]}}